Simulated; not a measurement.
{"formula": "Sc6MnPd5", "space_group": "Immm", "property": "relaxed structure and formation energy", "method": {"name": "r²SCAN", "program": "dft", "known_error": "On magnetic metals in our tests, it missed measured formation enthalpies by 0.08 eV per atom and volumes by 2% on average. Its competing phases and elements may have used any of our builds. Put on one zero, their energies agreed within 0.13 meV per atom in nine of ten, but about one magnetic run in fifty ended in another state."}, "notes": ["A learned potential took the relaxation's first steps, and DFT finished it. No distortion of lower symmetry was looked for, except any that an order of spins or orbitals brings, so the crystal may be unstable against one.", "The hull is built from a list of measured and predicted phases of these elements, in the same method. Most of those were relaxed by a learned potential and then loosely by DFT, which in a few left the potential's cell as it was.", "In our tests the cohesive energies of 22 transition metals missed by 0.4 eV per atom on average, and a compound carries its elements' errors in proportion.", "The states at the Fermi level are averaged over about 0.1 eV.", "A label such as Sc1 counts that element's sites, in the structure's order.", "The formation energy is relative to hcp Sc (ferromagnetic in r²SCAN, unlike the real metal; the moments lower that metal by about 40 meV per Sc atom), antiferromagnetic δ-Mn (lower in r²SCAN than its usual form) and fcc Pd (ferromagnetic in r²SCAN, unlike the real metal; the moments lower that metal by about 10 meV per Pd atom).", "Our list of phases has no other structure of this formula, so none was compared.", "r²SCAN can give a metal moments that are too large, or that the real one lacks, and can choose the wrong order."], "values": {"formation_energy_eV_per_atom": -0.75, "energy_above_hull_meV_per_atom": 31, "cohesive_energy_eV_per_atom": 4.74, "band_gap_eV": 0.0, "states_at_fermi_level_per_eV_per_atom": 0.6, "unenhanced_sommerfeld_coefficient_mJ_per_K2_per_mol_of_atoms": 1.42, "density_g_per_cm3": 6.53, "volume_Å3_per_atom": 18.17, "magnetic_order": "antiferromagnetic", "kind_of_order_is_decided_in_this_method": true, "net_moment_μB_per_formula_unit": 0.0, "dimensions_of_bonding": 3, "is_polar": false, "nearest_neighbours_Å": {"Sc–Pd": 2.75, "Sc–Mn": 2.9}, "neighbours": {"Sc1": "6 Pd (2 at 2.75, 2 at 2.82 and 2 at 2.90 Å), 2 Mn at 2.90 Å and 6 Sc (1 at 3.17, 4 at 3.35 and 1 at 3.44 Å)", "Sc2": "7 Pd at 2.79 to 3.00 Å, 1 Mn at 2.92 Å and 6 Sc (2 at 3.25, 1 at 3.27 and 3 at 3.35 Å)", "Mn": "8 Sc (4 at 2.90 and 4 at 2.92 Å) and 6 Pd (4 at 3.17 and 2 at 3.31 Å)", "Pd1": "8 Sc (4 at 2.82 and 4 at 2.90 Å), 2 Mn at 3.31 Å and 4 Pd at 3.37 Å", "Pd2": "8 Sc (2 at 2.75, 4 at 2.89 and 2 at 3.00 Å), 2 Mn at 3.17 Å and 4 Pd (2 at 3.32 and 2 at 3.41 Å)", "Pd3": "8 Sc (2 at 2.79, 4 at 2.85 and 2 at 2.90 Å) and 6 Pd (2 at 3.32, 2 at 3.37 and 2 at 3.41 Å)"}, "lowest_mixture_of_other_formulas": [{"formula": "ScPd", "space_group": "Pm-3m", "share_of_atoms": 0.75, "formation_energy_eV_per_atom": -0.908, "structure_is_from": "the Materials Project"}, {"formula": "ScMn2", "space_group": "Fd-3m", "share_of_atoms": 0.125, "formation_energy_eV_per_atom": -0.138, "structure_is_by_analogy": true}, {"formula": "Sc2Pd", "space_group": "Fd-3m", "share_of_atoms": 0.125, "formation_energy_eV_per_atom": -0.662, "structure_is_from": "the Materials Project"}], "energy_above_that_mixture_meV_per_atom": 31}, "structure": {"cell": {"a": 4.673, "b": 6.617, "c": 14.103}, "sites": [["Sc", "4g", 0, 0.2602, 0], ["Sc", "8l", 0, 0.2468, 0.3302], ["Mn", "2b", 0, 0.5, 0.5], ["Pd", "2c", 0.5, 0.5, 0], ["Pd", "4i", 0, 0, 0.1519], ["Pd", "4j", 0.5, 0, 0.3283]], "relaxed_in": "r²SCAN", "before_relaxation": {"source": "a calculated one from the Alexandria database", "space_group": "Immm", "cell": {"a": 4.657, "b": 6.517, "c": 13.961}, "sites": [["Sc", "4g", 0, 0.241, 0], ["Sc", "8l", 0, 0.2547, 0.3387], ["Mn", "2b", 0, 0.5, 0.5], ["Pd", "2c", 0.5, 0.5, 0], ["Pd", "4i", 0, 0, 0.1664], ["Pd", "4j", 0.5, 0, 0.3285]]}}, "run_times": {"relaxation_and_ground_state": ["The learned potential PET-OMat, first guess at the structure, which DFT may not use (12 atoms): 9 s on 4 vCPUs (AMD EPYC).", "r²SCAN single point, 2 runs (12 atoms, spin-polarised): 20 s (144 k-points, light settings) and 29 s (48 k-points) on 4 vCPUs (AMD EPYC).", "r²SCAN single point, 8 runs (spin-polarised): from 11 s (12 atoms, 192 k-points, light settings) to 1.8 min (24 atoms, 216 k-points) on 16 vCPUs (AMD EPYC), summing to 4.2 min.", "r²SCAN relaxation, 2 runs (spin-polarised): 34 s (12 atoms, 200 k-points, 7 steps) and 62 s (24 atoms, 216 k-points, 4 steps) on 16 vCPUs (AMD EPYC).", "r²SCAN single point with band energies (24 atoms, 216 k-points, bands at 115 k-points, spin-polarised): 87 s on 16 vCPUs (AMD EPYC).", "Together these used 2.0 vCPU-hours."]}}